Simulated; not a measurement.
{"formula": "Zr6O11", "space_group": "Pmm2", "property": "spin–orbit splittings at the band edges", "method": {"name": "r²SCAN with spin–orbit coupling", "program": "dft", "known_error": "In our tests on 11 semiconductors with no atom heavier than tellurium, r²SCAN's split-off energies were typically 5% under the measured ones (in Carrier and Wei, arXiv:cond-mat/0403409), while its gaps are usually too narrow, and its spin splittings have had only one test against measurement (Sakano et al., arXiv:1205.3005)."}, "notes": ["The bands, and so the gap, were made self-consistent with spin–orbit coupling, with no atom moved.", "Coordinates of k are in the reciprocal axes of the conventional cell."], "caution": "The crystal's structure or ground state is in some doubt; see the notes after the results.", "values": {"r²SCAN_gap_without_the_coupling_eV": 0.68, "r²SCAN_gap_with_the_coupling_eV": 0.67, "valence_top_at": "near k = (0, 0.5, 0.33)", "conduction_bottom_at": "near k = (0.5, 0.32, 0.5)", "valence_spin_splitting_meV": 0, "valence_spin_splitting_coefficient_α_eV_Å": "under 0.05", "conduction_spin_splitting_meV": 22}, "structure": {"cell": {"a": 3.587, "b": 3.604, "c": 15.612}, "sites": [["Zr", "1a", 0, 0, 0], ["Zr", "1a", 0, 0, 0.3313], ["Zr", "1a", 0, 0, 0.6645], ["Zr", "1d", 0.5, 0.5, 0.1665], ["Zr", "1d", 0.5, 0.5, 0.4969], ["Zr", "1d", 0.5, 0.5, 0.8319], ["O", "1b", 0, 0.5, 0.0655], ["O", "1b", 0, 0.5, 0.2337], ["O", "1b", 0, 0.5, 0.3972], ["O", "1b", 0, 0.5, 0.5641], ["O", "1b", 0, 0.5, 0.7311], ["O", "1b", 0, 0.5, 0.8984], ["O", "1c", 0.5, 0, 0.1046], ["O", "1c", 0.5, 0, 0.4311], ["O", "1c", 0.5, 0, 0.5989], ["O", "1c", 0.5, 0, 0.7669], ["O", "1c", 0.5, 0, 0.9351]], "relaxed_in": "r²SCAN", "starting_structure": "a calculated one from the Alexandria database"}, "ground_state": {"method": "r²SCAN", "program": "dft", "energy_above_hull_meV_per_atom": 82, "magnetic_order": "none"}, "notes_on_the_results": {"notes": ["Without the coupling, neither edge is a threefold level that lies clear of the other bands, so no split-off energy is given.", "Spins at the valence edge: the band's two branches lie within 1 meV of each other. Near the zone-boundary point k = (0, 0.5, 0.5) they have no splitting that is linear in k, or one with a coefficient under 0.05 eV Å.", "Spins at the conduction edge: the band's two branches lie 22 meV apart, with their spins along [1 0 0]. The edge is a valley away from the k-points at which time reversal makes them meet, so it has no linear coefficient. Of such points the band comes nearest to the edge at the zone-boundary point k = (0.5, 0.5, 0.5), 121 meV higher, near which its branches part by 2αk, with α of 0.08 eV Å across [0 0 1] and next to nothing along it.", "The remaining notes are on the crystal's structure and ground state.", "Learned potentials relaxed some other structures of this formula and put them higher, and DFT didn't calculate them, so one may still be lower.", "At its size, the gap in r²SCAN is typically 20 to 40% too narrow, by our tests, and can be under half the real one."]}, "run_times": {"this_property": ["r²SCAN+SOC single point with band energies (17 atoms, 72 k-points, with a search for the band edges over many further k-points): 37 s on 16 vCPUs (AMD EPYC)."]}}